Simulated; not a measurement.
{"series": "on amorphous SiO₂ with 4.1 OH per nm²: first MCl₅ binds at O–H and loses Cl as HCl; then the grafted group loses Cl as HCl to another O–H; and in this step the grafted group loses Cl as HCl to another O–H", "what_changes": "the central atom M", "about": "These values are gathered from the members' own records, and the series may have further members that aren't given here. A pair of members is compared in the methods that have both. The methods disagree on it if two put it in opposite orders, each by more than any stated margin, and it's otherwise too close to tell if one is within that margin. Signs are counted likewise. A percentage is null where the mean size is within the margin. Agreement between methods doesn't show that they're right.", "quantities": [{"quantity": "the barrier from the lowest earlier minimum on the surface to the saddle, in eV", "methods_and_checks": [{"for": ["Mo", "W"], "about": "Plane-wave PAW DFT on slabs in the DFT code, with no zero-point terms. A learned potential proposed the structures, r²SCAN+rVV10 converged them, and any other method is a single point on those. This sort of step missed our check against measurements. Against 4 measured apparent activation energies, of silanes with silica's OH and of water with Al–CH₃, with zero-point terms added, r²SCAN+rVV10 was off by 0.27 eV on average (31% of their mean size), and too low in 2. On the same structures the error was 0.26 eV (30%) in HSE06-D3(BJ), 0.28 eV (33%) in rev-vdW-DF2, 0.48 eV (56%) in RPBE. Of 5 differences over 0.3 eV between those cases, r²SCAN+rVV10 had the right sign in 3, and was off by 0.45 eV (55%) on average. One reference was measured in supercritical CO₂, and one is our slope through two measured rates. No barrier of a metal precursor, or on a nitride, was checked. As a rough test of energies, one molecule's ligand exchanges in r²SCAN+rVV10 released this share of a whole cycle's measured heat, which includes the film's condensation: 72% for Al₂O₃. RPBE has no dispersion term, so can put a state that dispersion binds, as it does a large adsorbed molecule, far too high. The methods' agreement is therefore also counted without it. A value “on a cluster” is a hybrid's on the slab, corrected to the named method on a cluster that is cut from it, and so isn't independent of that hybrid's."}, {"for": ["Ta"], "about": "Plane-wave PAW DFT on slabs in the DFT code, with no zero-point terms. A learned potential proposed the structures, r²SCAN+rVV10 converged them, and any other method is a single point on those. This sort of step missed our check against measurements. Against 4 measured apparent activation energies, of silanes with silica's OH and of water with Al–CH₃, with zero-point terms added, r²SCAN+rVV10 was off by 0.27 eV on average (31% of their mean size), and too low in 2. On the same structures the error was 0.26 eV (30%) in HSE06-D3(BJ), 0.28 eV (33%) in rev-vdW-DF2, 0.48 eV (56%) in RPBE. Of 5 differences over 0.3 eV between those cases, r²SCAN+rVV10 had the right sign in 3, and was off by 0.45 eV (55%) on average. One reference was measured in supercritical CO₂, and one is our slope through two measured rates. No barrier of a metal precursor, or on a nitride, was checked. As a rough test of energies, one molecule's ligand exchanges in r²SCAN+rVV10 released this share of a whole cycle's measured heat, which includes the film's condensation: 72% for Al₂O₃. RPBE has no dispersion term, so can put a state that dispersion binds, as it does a large adsorbed molecule, far too high. The methods' agreement is therefore also counted without it."}], "members": [{"member": "Mo", "note": "Its first exchange was kept to paired silanols, and so may be at another site than that exchange's own record has. It lies at whichever site of one amorphous patch its own search chose, so a difference from another member can be that of their sites.", "r²SCAN+rVV10": 0.8, "CCSD(T) on a cluster": 0.97, "HSE06-D3(BJ)": 1.01, "rev-vdW-DF2": 0.73, "RPBE": 0.94, "ωB97M-V on a cluster": 1.03}, {"member": "Ta", "note": "Its own record lists a doubt. Its step draws two distant sites together, and its energies may be far lower at a closer pair. Its first exchange was kept to paired silanols, and so may be at another site than that exchange's own record has. It lies at whichever site of one amorphous patch its own search chose, so a difference from another member can be that of their sites.", "r²SCAN+rVV10": 1.13, "HSE06-D3(BJ)": 1.21, "rev-vdW-DF2": 1.04, "RPBE": 1.3, "ωB97M-V": 1.24}, {"member": "W", "note": "Its own record lists a doubt. Its step draws two distant sites together, and its energies may be far lower at a closer pair. Its first exchange was kept to paired silanols, and so may be at another site than that exchange's own record has. It lies at whichever site of one amorphous patch its own search chose, so a difference from another member can be that of their sites.", "r²SCAN+rVV10": 1.21, "HSE06-D3(BJ)": 1.32, "rev-vdW-DF2": 1.17, "RPBE": 1.38, "ωB97M-V on a cluster": 1.34}], "agreement": {"margin": 0.03, "all methods but CCSD(T) on a cluster and RPBE and ωB97M-V on a cluster": {"on_each_member's_sign": {"agree": 3, "disagree": 0}, "on_each_pair's_order": {"agree": 3, "disagree": 0}}, "all methods": {"on_each_member's_sign": {"agree": 3, "disagree": 0}, "on_each_pair's_order": {"agree": 3, "disagree": 0}}, "HSE06-D3(BJ) against r²SCAN+rVV10": {"on_each_member's_sign": {"agree": 3, "disagree": 0}, "on_each_pair's_order": {"agree": 3, "disagree": 0}, "mean_difference": 0.133, "mean_absolute_difference_as_percent_of_the_mean_size": 12.7, "mean_absolute_difference_in_changes_between_members_as_percent_of_their_mean_size": 31.7}, "rev-vdW-DF2 against r²SCAN+rVV10": {"on_each_member's_sign": {"agree": 3, "disagree": 0}, "on_each_pair's_order": {"agree": 3, "disagree": 0}, "mean_difference": -0.0667, "mean_absolute_difference_as_percent_of_the_mean_size": 6.4, "mean_absolute_difference_in_changes_between_members_as_percent_of_their_mean_size": 12.2}, "RPBE against r²SCAN+rVV10": {"on_each_member's_sign": {"agree": 3, "disagree": 0}, "on_each_pair's_order": {"agree": 3, "disagree": 0}, "mean_difference": 0.16, "mean_absolute_difference_as_percent_of_the_mean_size": 15.3, "mean_absolute_difference_in_changes_between_members_as_percent_of_their_mean_size": 7.3}, "ωB97M-V on a cluster against r²SCAN+rVV10": {"on_each_member's_sign": {"agree": 2, "disagree": 0}, "on_each_pair's_order": {"agree": 1, "disagree": 0}, "mean_difference": 0.18, "mean_absolute_difference_as_percent_of_the_mean_size": 17.9, "mean_absolute_difference_in_changes_between_members_as_percent_of_their_mean_size": 24.4}}}, {"quantity": "the largest rise on the whole way from the reactants to the products, any desorption included, in eV", "methods_and_checks": [{"for": ["Mo", "W"], "about": "Plane-wave PAW DFT on slabs in the DFT code, with no zero-point terms. A learned potential proposed the structures, r²SCAN+rVV10 converged them, and any other method is a single point on those. This sort of step missed our check against measurements. Against 4 measured apparent activation energies, of silanes with silica's OH and of water with Al–CH₃, with zero-point terms added, r²SCAN+rVV10 was off by 0.27 eV on average (31% of their mean size), and too low in 2. On the same structures the error was 0.26 eV (30%) in HSE06-D3(BJ), 0.28 eV (33%) in rev-vdW-DF2, 0.48 eV (56%) in RPBE. Of 5 differences over 0.3 eV between those cases, r²SCAN+rVV10 had the right sign in 3, and was off by 0.45 eV (55%) on average. One reference was measured in supercritical CO₂, and one is our slope through two measured rates. No barrier of a metal precursor, or on a nitride, was checked. As a rough test of energies, one molecule's ligand exchanges in r²SCAN+rVV10 released this share of a whole cycle's measured heat, which includes the film's condensation: 72% for Al₂O₃. RPBE has no dispersion term, so can put a state that dispersion binds, as it does a large adsorbed molecule, far too high. The methods' agreement is therefore also counted without it. A value “on a cluster” is a hybrid's on the slab, corrected to the named method on a cluster that is cut from it, and so isn't independent of that hybrid's."}, {"for": ["Ta"], "about": "Plane-wave PAW DFT on slabs in the DFT code, with no zero-point terms. A learned potential proposed the structures, r²SCAN+rVV10 converged them, and any other method is a single point on those. This sort of step missed our check against measurements. Against 4 measured apparent activation energies, of silanes with silica's OH and of water with Al–CH₃, with zero-point terms added, r²SCAN+rVV10 was off by 0.27 eV on average (31% of their mean size), and too low in 2. On the same structures the error was 0.26 eV (30%) in HSE06-D3(BJ), 0.28 eV (33%) in rev-vdW-DF2, 0.48 eV (56%) in RPBE. Of 5 differences over 0.3 eV between those cases, r²SCAN+rVV10 had the right sign in 3, and was off by 0.45 eV (55%) on average. One reference was measured in supercritical CO₂, and one is our slope through two measured rates. No barrier of a metal precursor, or on a nitride, was checked. As a rough test of energies, one molecule's ligand exchanges in r²SCAN+rVV10 released this share of a whole cycle's measured heat, which includes the film's condensation: 72% for Al₂O₃. RPBE has no dispersion term, so can put a state that dispersion binds, as it does a large adsorbed molecule, far too high. The methods' agreement is therefore also counted without it."}], "members": [{"member": "Mo", "note": "Its first exchange was kept to paired silanols, and so may be at another site than that exchange's own record has. It lies at whichever site of one amorphous patch its own search chose, so a difference from another member can be that of their sites.", "r²SCAN+rVV10": 1.07, "CCSD(T) on a cluster": 0.97, "HSE06-D3(BJ)": 1.05, "rev-vdW-DF2": 0.91, "RPBE": 0.94, "ωB97M-V on a cluster": 1.03}, {"member": "Ta", "note": "Its own record lists a doubt. Its step draws two distant sites together, and its energies may be far lower at a closer pair. Its first exchange was kept to paired silanols, and so may be at another site than that exchange's own record has. It lies at whichever site of one amorphous patch its own search chose, so a difference from another member can be that of their sites.", "r²SCAN+rVV10": 1.13, "HSE06-D3(BJ)": 1.21, "rev-vdW-DF2": 1.04, "RPBE": 1.3, "ωB97M-V": 1.24}, {"member": "W", "note": "Its own record lists a doubt. Its step draws two distant sites together, and its energies may be far lower at a closer pair. Its first exchange was kept to paired silanols, and so may be at another site than that exchange's own record has. It lies at whichever site of one amorphous patch its own search chose, so a difference from another member can be that of their sites.", "r²SCAN+rVV10": 1.21, "HSE06-D3(BJ)": 1.32, "rev-vdW-DF2": 1.17, "RPBE": 1.38, "ωB97M-V on a cluster": 1.34}], "agreement": {"margin": 0.03, "all methods but CCSD(T) on a cluster and RPBE and ωB97M-V on a cluster": {"on_each_member's_sign": {"agree": 3, "disagree": 0}, "on_each_pair's_order": {"agree": 3, "disagree": 0}}, "all methods": {"on_each_member's_sign": {"agree": 3, "disagree": 0}, "on_each_pair's_order": {"agree": 3, "disagree": 0}}, "HSE06-D3(BJ) against r²SCAN+rVV10": {"on_each_member's_sign": {"agree": 3, "disagree": 0}, "on_each_pair's_order": {"agree": 3, "disagree": 0}, "mean_difference": 0.0567, "mean_absolute_difference_as_percent_of_the_mean_size": 6.2, "mean_absolute_difference_in_changes_between_members_as_percent_of_their_mean_size": 92.9}, "rev-vdW-DF2 against r²SCAN+rVV10": {"on_each_member's_sign": {"agree": 3, "disagree": 0}, "on_each_pair's_order": {"agree": 3, "disagree": 0}, "mean_difference": -0.0967, "mean_absolute_difference_as_percent_of_the_mean_size": 8.5, "mean_absolute_difference_in_changes_between_members_as_percent_of_their_mean_size": 85.7}, "RPBE against r²SCAN+rVV10": {"on_each_member's_sign": {"agree": 3, "disagree": 0}, "on_each_pair's_order": {"agree": 3, "disagree": 0}, "mean_difference": 0.07, "mean_absolute_difference_as_percent_of_the_mean_size": 13.8, "mean_absolute_difference_in_changes_between_members_as_percent_of_their_mean_size": 214.3}, "ωB97M-V on a cluster against r²SCAN+rVV10": {"on_each_member's_sign": {"agree": 2, "disagree": 0}, "on_each_pair's_order": {"agree": 1, "disagree": 0}, "mean_difference": 0.045, "mean_absolute_difference_as_percent_of_the_mean_size": 7.5, "mean_absolute_difference_in_changes_between_members_as_percent_of_their_mean_size": 121.4}}}, {"quantity": "the reaction energy, in eV", "methods_and_checks": [{"for": ["Mo", "W"], "about": "Plane-wave PAW DFT on slabs in the DFT code, with no zero-point terms. A learned potential proposed the structures, r²SCAN+rVV10 converged them, and any other method is a single point on those. This sort of step missed our check against measurements. Against 4 measured apparent activation energies, of silanes with silica's OH and of water with Al–CH₃, with zero-point terms added, r²SCAN+rVV10 was off by 0.27 eV on average (31% of their mean size), and too low in 2. On the same structures the error was 0.26 eV (30%) in HSE06-D3(BJ), 0.28 eV (33%) in rev-vdW-DF2, 0.48 eV (56%) in RPBE. Of 5 differences over 0.3 eV between those cases, r²SCAN+rVV10 had the right sign in 3, and was off by 0.45 eV (55%) on average. One reference was measured in supercritical CO₂, and one is our slope through two measured rates. No barrier of a metal precursor, or on a nitride, was checked. As a rough test of energies, one molecule's ligand exchanges in r²SCAN+rVV10 released this share of a whole cycle's measured heat, which includes the film's condensation: 72% for Al₂O₃. RPBE has no dispersion term, so can put a state that dispersion binds, as it does a large adsorbed molecule, far too high. The methods' agreement is therefore also counted without it. A value “on a cluster” is a hybrid's on the slab, corrected to the named method on a cluster that is cut from it, and so isn't independent of that hybrid's."}, {"for": ["Ta"], "about": "Plane-wave PAW DFT on slabs in the DFT code, with no zero-point terms. A learned potential proposed the structures, r²SCAN+rVV10 converged them, and any other method is a single point on those. This sort of step missed our check against measurements. Against 4 measured apparent activation energies, of silanes with silica's OH and of water with Al–CH₃, with zero-point terms added, r²SCAN+rVV10 was off by 0.27 eV on average (31% of their mean size), and too low in 2. On the same structures the error was 0.26 eV (30%) in HSE06-D3(BJ), 0.28 eV (33%) in rev-vdW-DF2, 0.48 eV (56%) in RPBE. Of 5 differences over 0.3 eV between those cases, r²SCAN+rVV10 had the right sign in 3, and was off by 0.45 eV (55%) on average. One reference was measured in supercritical CO₂, and one is our slope through two measured rates. No barrier of a metal precursor, or on a nitride, was checked. As a rough test of energies, one molecule's ligand exchanges in r²SCAN+rVV10 released this share of a whole cycle's measured heat, which includes the film's condensation: 72% for Al₂O₃. RPBE has no dispersion term, so can put a state that dispersion binds, as it does a large adsorbed molecule, far too high. The methods' agreement is therefore also counted without it."}], "members": [{"member": "Mo", "note": "Its first exchange was kept to paired silanols, and so may be at another site than that exchange's own record has. It lies at whichever site of one amorphous patch its own search chose, so a difference from another member can be that of their sites.", "r²SCAN+rVV10": 1.07, "CCSD(T) on a cluster": 0.95, "HSE06-D3(BJ)": 1.05, "rev-vdW-DF2": 0.91, "RPBE": 0.43, "ωB97M-V on a cluster": 1.03}, {"member": "Ta", "note": "Its own record lists a doubt. Its step draws two distant sites together, and its energies may be far lower at a closer pair. Its first exchange was kept to paired silanols, and so may be at another site than that exchange's own record has. It lies at whichever site of one amorphous patch its own search chose, so a difference from another member can be that of their sites.", "r²SCAN+rVV10": 0.93, "HSE06-D3(BJ)": 0.93, "rev-vdW-DF2": 0.79, "RPBE": 0.66, "ωB97M-V": 0.89}, {"member": "W", "note": "Its own record lists a doubt. Its step draws two distant sites together, and its energies may be far lower at a closer pair. Its first exchange was kept to paired silanols, and so may be at another site than that exchange's own record has. It lies at whichever site of one amorphous patch its own search chose, so a difference from another member can be that of their sites.", "r²SCAN+rVV10": 1.03, "HSE06-D3(BJ)": 1.02, "rev-vdW-DF2": 0.89, "RPBE": 0.76}], "agreement": {"margin": 0.03, "all methods but CCSD(T) on a cluster and RPBE and ωB97M-V on a cluster": {"on_each_member's_sign": {"agree": 3, "disagree": 0}, "on_each_pair's_order": {"agree": 2, "disagree": 0, "too_close_to_tell": 1}}, "all methods": {"on_each_member's_sign": {"agree": 3, "disagree": 0}, "on_each_pair's_order": {"agree": 1, "disagree": 2}}, "HSE06-D3(BJ) against r²SCAN+rVV10": {"on_each_member's_sign": {"agree": 3, "disagree": 0}, "on_each_pair's_order": {"agree": 2, "disagree": 0, "too_close_to_tell": 1}, "mean_difference": -0.01, "mean_absolute_difference_as_percent_of_the_mean_size": 1.0, "mean_absolute_difference_in_changes_between_members_as_percent_of_their_mean_size": 14.3}, "rev-vdW-DF2 against r²SCAN+rVV10": {"on_each_member's_sign": {"agree": 3, "disagree": 0}, "on_each_pair's_order": {"agree": 2, "disagree": 0, "too_close_to_tell": 1}, "mean_difference": -0.147, "mean_absolute_difference_as_percent_of_the_mean_size": 14.5, "mean_absolute_difference_in_changes_between_members_as_percent_of_their_mean_size": 14.3}, "RPBE against r²SCAN+rVV10": {"on_each_member's_sign": {"agree": 3, "disagree": 0}, "on_each_pair's_order": {"agree": 1, "disagree": 2}, "mean_difference": -0.393, "mean_absolute_difference_as_percent_of_the_mean_size": 38.9, "mean_absolute_difference_in_changes_between_members_as_percent_of_their_mean_size": 264.3}}}]}